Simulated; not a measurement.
{"formula": "Ba4(CN2)N2", "space_group": "Pnma", "property": "spin–orbit splittings at the band edges", "method": {"name": "r²SCAN with spin–orbit coupling", "program": "dft", "known_error": "In our tests on 11 semiconductors with no atom heavier than tellurium, r²SCAN's split-off energies were typically 5% under the measured ones (in Carrier and Wei, arXiv:cond-mat/0403409), while its gaps are usually too narrow, and its spin splittings have had only one test against measurement (Sakano et al., arXiv:1205.3005)."}, "notes": ["The bands, and so the gap, were made self-consistent with spin–orbit coupling, with no atom moved.", "The crystal has an inversion, which with time reversal keeps every level twofold, so no band's spins are split.", "Coordinates of k are in the reciprocal axes of the conventional cell.", "The remaining notes are on the crystal's structure and ground state.", "The gap in r²SCAN is typically 20 to 30% too narrow, by our tests."], "caution": "The crystal's structure or ground state is in some doubt; see the notes after the results.", "values": {"r²SCAN_gap_without_the_coupling_eV": 1.39, "r²SCAN_gap_with_the_coupling_eV": 1.38, "valence_top_at": "zone-boundary point k = (0, 0.5, 0.5)", "conduction_bottom_at": "Γ", "valence_spin_splitting_meV": 0, "valence_spin_splitting_coefficient_α_eV_Å": 0, "conduction_spin_splitting_meV": 0, "conduction_spin_splitting_coefficient_α_eV_Å": 0}, "structure": {"cell": {"a": 13.131, "b": 3.999, "c": 15.083}, "sites": [["Ba", "4c", 0.0672, 0.25, 0.197], ["Ba", "4c", 0.1901, 0.25, 0.7568], ["Ba", "4c", 0.3631, 0.25, 0.4679], ["Ba", "4c", 0.4017, 0.25, 0.9187], ["C", "4c", 0.3424, 0.25, 0.1069], ["N", "4c", 0.0408, 0.25, 0.8661], ["N", "4c", 0.2042, 0.25, 0.3497], ["N", "4c", 0.2517, 0.25, 0.0857], ["N", "4c", 0.4333, 0.25, 0.1282]], "relaxed_in": "r²SCAN", "starting_structure": "a calculated one from the Materials Project"}, "ground_state": {"method": "r²SCAN", "program": "dft", "energy_above_hull_meV_per_atom": 0, "magnetic_order": "none"}, "notes_on_the_results": {"notes": ["Without the coupling, neither edge is a threefold level that lies clear of the other bands, so no split-off energy is given.", "The remaining notes are on the crystal's structure and ground state.", "The crystal's relaxation moved far from the starting structure."]}, "run_times": {"this_property": ["r²SCAN+SOC single point with band energies (36 atoms, 12 k-points, with a search for the band edges over many further k-points): 68 s on 16 vCPUs (AMD EPYC)."]}}